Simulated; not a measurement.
{"formula": "MnAl", "space_group": "Pmma", "property": "magnetic ground state among collinear orders", "method": {"name": "r²SCAN", "program": "dft", "known_error": "On metals of V to Ni other than oxides and halides in our tests, it told rightly whether a magnet has a net moment or is an antiferromagnet in 82 of 96, made strong magnets' net moments 14% too large on average, and gave moments to 13 of 22 that have no magnetic order. Its competing phases and elements may have used any of our builds. Put on one zero, their energies agreed within 0.13 meV per atom in nine of ten, but about one magnetic run in fifty ended in another state."}, "notes": ["The moments are spins alone, and a site's is that within a sphere whose radius is about 0.4 of its atom's shortest bond.", "Plain r²SCAN's moments in the antiferromagnetic metals that we tested were about right where the measured ones are large, but 1 to 2 μB too high where those are about 2 μB or less. Plain r²SCAN also gives moments, small or large, to many metals that have no magnetic order.", "r²SCAN's large moments on Mn made several metals' volumes over 5% too large in our tests."], "caution": "Some of these results are doubtful; see the notes after them.", "values": {"magnetic_order": "antiferromagnetic", "kind_of_order_is_decided_in_this_method": true, "net_moment_μB_per_formula_unit": 0.0, "site_moments_μB": {"Mn": [3.32, -3.32], "Al": [0.05, -0.05]}, "list_of_orders": [{"order": "the ground state's order (spins opposed in none of the Mn–Mn pairs at 2.75 Å, none at 2.76 Å, all at 3.61 Å and all at 4.55 Å)", "energy_meV_per_magnetic_atom": -19.9}, {"order": "parallel spins", "energy_meV_per_magnetic_atom": 0}, {"order": "spins opposed in none of the Mn–Mn pairs at 2.75 Å, half at 2.76 Å, half at 3.61 Å and all at 4.55 Å", "energy_meV_per_magnetic_atom": 14.5}, {"order": "spins opposed in all of the Mn–Mn pairs at 2.75 Å, half at 2.76 Å, half at 3.61 Å and all at 4.55 Å", "energy_meV_per_magnetic_atom": 53}]}, "structure": {"cell": {"a": 4.36, "b": 2.838, "c": 4.546}, "sites": [["Mn", "2e", 0.25, 0, 0.1928], ["Al", "2f", 0.25, 0.5, 0.6932]], "relaxed_in": "r²SCAN", "starting_structure": "a calculated one from the Open Quantum Materials Database"}, "ground_state": {"method": "r²SCAN", "program": "dft", "energy_above_hull_meV_per_atom": 32}, "notes_on_the_results": {"notes": ["By their coarse meshes of k-points, the list's energies can be several meV off.", "The crystal lies 32 meV per atom above another structure of this formula, one from the Materials Project in space group P4/mmm.", "Spins are parallel out to 2.84 Å, and opposed in all of the Mn–Mn pairs at 3.54 Å and in none at 3.98 Å. The spins form (001) layers 1.8 to 2.8 Å apart, two up and two down.", "This is the lowest state found from 12 collinear starts. The list's distances and energies, per Mn, are from rougher runs with fewer k-points, on the structure relaxed from parallel spins. With the two compared states relaxed and with the full k-points, this state lies 35 meV per Mn below parallel spins. The list leaves out further states, from +62 up."]}}